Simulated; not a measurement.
{"formula": "C11H22N2S4", "space_group": "P2_1", "property": "refractive index and optical absorption", "method": {"name": "r²SCAN+rVV10 by independent particles, moved to HSE06's gap, without excitons, local fields, phonons or spin–orbit coupling", "program": "dft", "known_error": "In our tests on three crystals of molecules or rare-gas atoms the refractive index was 6 to 9% too high, partly because their relaxed cells are denser than the measured ones."}, "notes": ["Local fields, which are strong in a molecule or a molecular ion, would lower the index most along its bonds, and can halve the birefringence.", "The onsets rest on HSE06's gap, which is too narrow in such crystals, and leave out excitons, which lower a real edge and so take back much of that error, or reverse it. In our two tests, that gap lay 0.3 and 0.4 eV above the measured edge of absorption.", "Coordinates of k are in the reciprocal axes of the conventional cell.", "The remaining notes are on the crystal's structure and ground state.", "In a crystal of molecules, the gap in r²SCAN+rVV10 was typically 35 to 45% narrower than by G₀W₀ in our tests."], "values": {"refractive_index_at_long_wavelengths": 1.79, "electronic_permittivity": 3.19, "refractive_index_at_589_nm": 1.83, "refractive_index_at_589_nm_by_polarisation": {"at 9° from a": 1.67, "nearly perpendicular to the ab plane": 1.88, "along b": 1.93}, "birefringence_at_long_wavelengths": 0.224, "birefringence_at_589_nm": 0.261, "abbe_number": 23, "onset_of_direct_absorption_at_1_per_μm_eV": 4.16, "onset_above_band_gap_eV": 0.09, "onset_of_direct_absorption_at_10_per_μm_eV": 4.61, "direct_absorption_at_589_nm_per_μm": 0, "efficiency_of_an_ideal_solar_cell_0.5_μm_thick_by_direct_absorption_percent": 0.0}, "structure": {"cell": {"a": 9.356, "b": 7.345, "c": 11.011, "beta": 99.22}, "sites": [["C", "2a", 0.0492, 0, 0.0693], ["C", "2a", 0.092, 0.7245, 0.5655], ["C", "2a", 0.1688, 0.8351, 0.3446], ["C", "2a", 0.1954, 0.943, 0.1396], ["C", "2a", 0.2465, 0.153, 0.3167], ["C", "2a", 0.2662, 0.57, 0.7654], ["C", "2a", 0.3306, 0.2429, 0.7765], ["C", "2a", 0.3385, 0.4214, 0.0496], ["C", "2a", 0.4092, 0.1759, 0.352], ["C", "2a", 0.4251, 0.4519, 0.946], ["C", "2a", 0.4514, 0.2033, 0.703], ["H", "2a", 0.0025, 0.6877, 0.4937], ["H", "2a", 0.0354, 0.4128, 0.9048], ["H", "2a", 0.0233, 0.1411, 0.0886], ["H", "2a", 0.0485, 0.987, 0.9703], ["H", "2a", 0.0547, 0.7898, 0.6437], ["H", "2a", 0.1923, 0.1853, 0.3945], ["H", "2a", 0.2157, 0.7999, 0.1229], ["H", "2a", 0.2043, 0.2474, 0.2429], ["H", "2a", 0.2239, 0.218, 0.7224], ["H", "2a", 0.2573, 0.5276, 0.0507], ["H", "2a", 0.2831, 0.023, 0.1117], ["H", "2a", 0.2821, 0.2908, 0.0382], ["H", "2a", 0.3388, 0.1521, 0.856], ["H", "2a", 0.4105, 0.4203, 0.1379], ["H", "2a", 0.4331, 0.3157, 0.3824], ["H", "2a", 0.4533, 0.0848, 0.4269], ["H", "2a", 0.445, 0.061, 0.6744], ["H", "2a", 0.4417, 0.2885, 0.621], ["H", "2a", 0.4652, 0.1499, 0.2741], ["H", "2a", 0.4709, 0.5888, 0.9505], ["H", "2a", 0.4422, 0.7264, 0.2422], ["H", "2a", 0.5141, 0.3543, 0.9518], ["N", "2a", 0.2039, 0.9693, 0.2725], ["N", "2a", 0.3364, 0.4292, 0.825], ["S", "2a", 0.1056, 0.6317, 0.293], ["S", "2a", 0.1787, 0.5138, 0.615], ["S", "2a", 0.2003, 0.8922, 0.504], ["S", "2a", 0.2645, 0.7802, 0.8238]], "relaxed_in": "r²SCAN+rVV10", "starting_structure": "a measured one from the Crystallography Open Database"}, "ground_state": {"method": "r²SCAN+rVV10", "program": "dft", "energy_above_hull_meV_per_atom": 116, "magnetic_order": "none"}, "notes_on_the_results": {"notes": ["Every transition is moved up by 0.85 eV, which makes the least direct gap 4.08 eV, as in HSE06. That is also its band gap.", "The transition across r²SCAN+rVV10's least direct gap, at the zone-boundary point k = (0.5, 0, −0.5), is forbidden or nearly so: its Kane energy 2|p|²/m is under 0.01 eV. The first transition at that point whose mean Kane energy is 1 eV or more lies 0.61 eV higher.", "Some polarisation reaches 1 per μm at 4.12 eV, and at 4.50 eV all of them do, a spread of 0.38 eV. The first polarisation lies at 22° from c and the last at 13° from a, 89° apart.", "Up to 11 eV, the mean ε₂, smoothed by 0.1 eV, has peaks of 4.3 at 4.9 eV, 1.3 at 6.2 eV and 2.4 at 9.0 eV.", "The remaining notes are on the crystal's structure and ground state.", "Its volume ends 7% smaller than in the measured structure from which it began. The calculation leaves out thermal and zero-point expansion."]}, "run_times": {"this_property": ["HSE06 single point with band energies (78 atoms, 8 k-points, bands at 4 k-points): 42 s on 32 vCPUs (Intel Xeon).", "r²SCAN+rVV10 single point with independent-particle optics (78 atoms, 24 k-points, 284 bands, k·p interpolation between the k-points): 52 s on 16 vCPUs (AMD EPYC).", "r²SCAN+rVV10 single point with independent-particle optics (78 atoms, 24 k-points, 1 k-point for the optics, 108 empty bands): 53 s on 16 vCPUs (AMD EPYC).", "Together these used 50 vCPU-minutes."]}}